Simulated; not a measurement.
{"formula": "CaAl2O(BO3)2", "space_group": "R-3c", "property": "phonon spectrum", "method": {"name": "harmonic phonons by finite displacements in r²SCAN", "program": "The DFT code for the forces and phonopy 4.13 for the interpolation, with our own scripts for the force constants and sums", "known_error": "In our tests of r²SCAN on insulators without moments, the highest optical frequency at Γ, without any longitudinal shift, was typically 1.3% from the measured one (91 crystals) and the entropy at 298 K 1.2% (62), with nine in ten within about 6 and 4%, but one soft polar mode was 30% too low."}, "notes": ["The force constants are from frozen waves at 8 distinct wavevectors, on a superlattice that is at least 19 Å across.", "The LO–TO splitting is from Born charges and ε∞ found by perturbation theory with r²SCAN.", "The optical frequencies at Γ are without the shift of the longitudinal modes.", "The sums over the modes are given whether or not the crystal survives to each temperature, and leave out anharmonicity and thermal expansion.", "An instability between the calculated wavevectors could be missed, as could a weak one to a uniform strain.", "The Debye temperature is that of a Debye spectrum with the same mean frequency, and can lie far from the usual one, which rests on the sound waves.", "The dispersion's lines are in the reciprocal axes of the conventional cell, and run from Γ up to the wave that doubles the primitive cell. A point with * is interpolated, which is least sure for the lowest branches, and can make a real mode imaginary. At ζ = 0 the longitudinal modes have their shift for that direction.", "Wavevectors q are in the reciprocal axes of the conventional cell.", "The remaining notes are on the crystal's structure and ground state.", "The gap in r²SCAN is typically 20 to 30% too narrow, by our tests."], "structure": {"cell": {"a": 4.821, "c": 46.675}, "sites": [["Ca", "6b", 0, 0, 0], ["Al", "12c", 0, 0, 0.2141], ["B", "12c", 0, 0, 0.1343], ["O", "6a", 0, 0, 0.25], ["O", "36f", 0.0316, 0.4032, 0.0314]], "relaxed_in": "r²SCAN", "starting_structure": "a calculated one from the Materials Project"}, "values": {"has_imaginary_modes": false, "highest_frequency_cm-1": 1407, "optical_frequencies_at_gamma_cm-1": [32, 32, 85, 85, 88, 88, 110, 110, 155, 155, 158, 170, 170, 174, 214, 214, 245, 246, 276, 276, 278, 279, 279, 305, 306, 306, 314, 314, 314, 403, 417, 472, 494, 508, 508, 509, 509, 514, 514, 515, 515, 649, 660, 732, 732, 732, 733, 733, 735, 735, 736, 736, 760, 786, 792, 1015, 1018, 1024, 1026, 1105, 1165, 1273, 1273, 1273, 1273, 1284, 1284, 1284, 1284], "highest_longitudinal_frequency_at_gamma_cm-1": 1407, "frequencies_at_zone_boundary_cm-1": {"q = (0, 0, 3/2)": [25, 25, 25, 25, 86, 86, 86, 86, 87, 87, 124, 124, 124, 124, 199, 199, 199, 199, 225, 225, 277, 277, 277, 277, 278, 278, 309, 309, 311, 311, 311, 311, 410, 410, 498, 498, 508, 508, 508, 508, 514, 514, 514, 514, 654, 654, 733, 733, 733, 733, 736, 736, 736, 736, 765, 765, 790, 790, 1016, 1016, 1025, 1025, 1165, 1165, 1273, 1273, 1273, 1273, 1284, 1284, 1284, 1284], "q = (0, 1/2, 1)": [63, 89, 92, 101, 110, 129, 134, 140, 140, 151, 173, 185, 194, 199, 209, 214, 224, 229, 234, 242, 245, 275, 279, 281, 299, 320, 320, 330, 340, 355, 358, 383, 394, 399, 441, 444, 456, 463, 465, 470, 511, 516, 536, 536, 628, 629, 724, 729, 733, 736, 738, 740, 742, 745, 745, 746, 774, 779, 1027, 1027, 1028, 1030, 1082, 1083, 1295, 1295, 1301, 1301, 1358, 1374, 1374, 1386], "q = (1/2, 0, 1/2)": [87, 87, 97, 97, 108, 108, 127, 127, 157, 157, 186, 186, 191, 191, 207, 207, 229, 229, 237, 237, 261, 261, 278, 278, 312, 312, 331, 331, 336, 336, 376, 376, 397, 397, 442, 442, 459, 459, 468, 468, 514, 514, 536, 536, 629, 629, 726, 726, 734, 734, 739, 739, 744, 744, 745, 745, 777, 777, 1027, 1027, 1029, 1029, 1082, 1082, 1295, 1295, 1301, 1301, 1363, 1363, 1383, 1383]}, "dispersion_cm-1": {"(ζ, 0, 0)": {"ζ = 0": [0, 0, 0, 32, 34, 85, 85, 88, 88, 109, 109, 155, 155, 158, 170, 174, 181, 214, 227, 245, 246, 276, 278, 279, 279, 284, 305, 306, 314, 314, 314, 315, 403, 417, 472, 494, 508, 508, 509, 514, 514, 515, 515, 574, 649, 660, 732, 733, 733, 733, 735, 735, 736, 736, 759, 760, 786, 792, 1015, 1017, 1024, 1026, 1105, 1165, 1273, 1273, 1273, 1283, 1283, 1284, 1284, 1407], "ζ = 3/4": [59, 83, 89, 96, 103, 108, 118, 134, 140, 149, 161, 165, 173, 177, 191, 194, 199, 200, 224, 236, 241, 248, 268, 271, 276, 293, 311, 314, 323, 328, 339, 346, 406, 412, 465, 468, 488, 488, 491, 491, 524, 532, 539, 557, 636, 641, 728, 730, 734, 735, 735, 736, 738, 739, 750, 754, 784, 785, 1019, 1019, 1024, 1026, 1095, 1099, 1283, 1283, 1292, 1292, 1326, 1336, 1368, 1393], "ζ = 3/2": [63, 89, 92, 101, 110, 129, 134, 140, 140, 151, 173, 185, 194, 199, 209, 214, 224, 229, 234, 242, 245, 275, 279, 281, 299, 320, 320, 330, 340, 355, 358, 383, 394, 399, 441, 444, 456, 463, 465, 470, 511, 516, 536, 536, 628, 629, 724, 729, 733, 736, 738, 740, 742, 745, 745, 746, 774, 779, 1027, 1027, 1028, 1030, 1082, 1083, 1295, 1295, 1301, 1301, 1358, 1374, 1374, 1386]}, "(ζ, ζ, 0)": {"ζ = 0": [0, 0, 0, 32, 34, 85, 85, 88, 88, 109, 109, 155, 155, 158, 170, 174, 181, 214, 227, 245, 246, 276, 278, 279, 279, 284, 305, 306, 314, 314, 314, 315, 403, 417, 472, 494, 508, 508, 509, 514, 514, 515, 515, 574, 649, 660, 732, 733, 733, 733, 735, 735, 736, 736, 759, 760, 786, 792, 1015, 1017, 1024, 1026, 1105, 1165, 1273, 1273, 1273, 1283, 1283, 1284, 1284, 1407], "ζ = 1/3*": [88, 95, 97, 111, 117, 125, 159, 160, 169, 171, 175, 180, 193, 198, 210, 212, 237, 237, 257, 257, 262, 263, 293, 293, 307, 310, 312, 315, 344, 346, 347, 349, 364, 364, 439, 439, 464, 464, 472, 472, 546, 546, 546, 546, 602, 602, 714, 714, 736, 737, 737, 738, 740, 740, 756, 756, 767, 767, 1030, 1031, 1031, 1031, 1080, 1080, 1297, 1297, 1328, 1328, 1359, 1359, 1372, 1372], "ζ = 1/2": [63, 89, 92, 101, 110, 129, 134, 140, 140, 151, 173, 185, 194, 199, 209, 214, 224, 229, 234, 242, 245, 275, 279, 281, 299, 320, 320, 330, 340, 355, 358, 383, 394, 399, 441, 444, 456, 463, 465, 470, 511, 516, 536, 536, 628, 629, 724, 729, 733, 736, 738, 740, 742, 745, 745, 746, 774, 779, 1027, 1027, 1028, 1030, 1082, 1083, 1295, 1295, 1301, 1301, 1358, 1374, 1374, 1386]}, "(0, 0, ζ)": {"ζ = 0": [0, 0, 0, 32, 32, 85, 85, 88, 88, 109, 109, 155, 155, 158, 170, 170, 174, 214, 214, 246, 276, 276, 278, 278, 279, 279, 305, 306, 306, 314, 314, 314, 403, 417, 494, 503, 508, 508, 509, 509, 514, 514, 515, 515, 649, 660, 733, 733, 733, 733, 735, 735, 736, 736, 760, 771, 786, 792, 1015, 1018, 1024, 1026, 1165, 1165, 1273, 1273, 1273, 1273, 1283, 1283, 1284, 1284], "ζ = 3/4*": [15, 15, 31, 31, 44, 85, 85, 87, 87, 113, 113, 127, 141, 141, 183, 183, 200, 210, 210, 240, 277, 277, 278, 278, 278, 278, 306, 308, 308, 312, 313, 313, 405, 415, 495, 501, 508, 508, 509, 509, 514, 514, 515, 515, 650, 659, 733, 733, 733, 733, 736, 736, 736, 736, 761, 769, 787, 791, 1015, 1017, 1024, 1026, 1165, 1165, 1273, 1273, 1273, 1273, 1284, 1284, 1284, 1284], "ζ = 3/2": [25, 25, 25, 25, 86, 86, 86, 86, 87, 87, 124, 124, 124, 124, 199, 199, 199, 199, 225, 225, 277, 277, 277, 277, 278, 278, 309, 309, 311, 311, 311, 311, 410, 410, 498, 498, 508, 508, 508, 508, 514, 514, 514, 514, 654, 654, 733, 733, 733, 733, 736, 736, 736, 736, 765, 765, 790, 790, 1016, 1016, 1025, 1025, 1165, 1165, 1273, 1273, 1273, 1273, 1284, 1284, 1284, 1284]}}, "density_of_states": {"bin_width_cm-1": 100, "percent_of_modes": [5, 16, 15, 10, 9, 6, 3, 17, 0, 0, 8, 0, 4, 7, 0]}, "mean_frequency_cm-1": 551, "mean_frequency_by_element_cm-1": {"Ca": 213, "Al": 485, "B": 918, "O": 513}, "debye_temperature_of_the_mean_frequency_K": 1057, "widest_gap_cm-1": 223, "branch_groups": [{"branches": 34, "range_cm-1": [0, 417], "kinetic_energy_percent": {"O": 64, "Ca": 17, "Al": 13}}, {"branches": 10, "range_cm-1": [439, 574], "kinetic_energy_percent": {"O": 54, "Al": 38}}, {"branches": 2, "range_cm-1": [601, 660], "kinetic_energy_percent": {"Al": 60, "O": 28, "B": 12}}, {"branches": 12, "range_cm-1": [714, 792], "kinetic_energy_percent": {"O": 56, "B": 28, "Al": 16}}, {"branches": 4, "range_cm-1": [1015, 1031], "kinetic_energy_percent": {"O": 95}}, {"branches": 2, "range_cm-1": [1080, 1165], "kinetic_energy_percent": {"O": 76, "Al": 22}}, {"branches": 8, "range_cm-1": [1273, 1407], "kinetic_energy_percent": {"B": 71, "O": 29}}], "zero_point_energy_meV_per_atom": 102.4, "vibrational_free_energy_meV_per_atom": {"50 K": 102, "100 K": 101, "200 K": 95, "298 K": 82, "600 K": 15, "1000 K": -124}, "vibrational_entropy_J_per_K_mol_atoms": {"50 K": 0.8, "100 K": 3.5, "200 K": 9.4, "298 K": 14.7, "600 K": 27.5, "1000 K": 38.8}, "isochoric_heat_capacity_J_per_K_mol_atoms": {"50 K": 2.0, "100 K": 5.9, "200 K": 11.5, "298 K": 15.2, "600 K": 20.8, "1000 K": 23.2}, "isochoric_specific_heat_at_298_K_J_per_g_K": 0.801, "mean_on_site_force_constant_N_per_m": {"Ca": 128, "Al": 473, "B": 652, "O": 369}, "rms_displacement_along_one_axis_at_298_K_Å": {"Ca": 0.088, "Al": 0.077, "B": 0.081, "O": 0.104}, "rms_displacement_along_one_axis_at_0_K_Å": {"Ca": 0.049, "Al": 0.045, "B": 0.053, "O": 0.061}, "rms_displacement_by_axis_at_298_K_Å": {"Ca": {"c": 0.089, "perpendicular to c": 0.088}, "Al": {"c": 0.08, "perpendicular to c": 0.075}, "B": {"c": 0.093, "perpendicular to c": 0.074}, "O": {"c": 0.119, "perpendicular to c": 0.097}}}, "ground_state": {"method": "r²SCAN", "program": "dft", "energy_above_hull_meV_per_atom": 20, "magnetic_order": "none"}, "notes_on_the_results": {"notes": ["The zone's boundary is listed only where a wave doubles the cell. The softest mode there has 51% of its kinetic energy on O, 21% on Al, 18% on Ca and 10% on B, and moves the atoms mostly perpendicular to c."]}, "run_times": {"this_property": ["r²SCAN single point (24 atoms, 128 k-points): 25 s on 4 vCPUs (AMD EPYC).", "r²SCAN single point, 20 runs: from 13 s (24 atoms, 128 k-points) to 53 s (48 atoms, 64 k-points) on 16 vCPUs, summing to 8.3 min.", "r²SCAN single point, 111 runs: from 27 s (48 atoms, 64 k-points) to 75 s (96 atoms, 32 k-points) on 16 vCPUs, summing to 91 min.", "r²SCAN DFPT permittivity and Born charges with their ground state (24 atoms, 49 k-points, further k-points of its own for the field's response): 16 s on 16 vCPUs (AMD EPYC).", "phonopy, phonon spectrum and thermal properties from given force constants (24 atoms): 14 s on 4 vCPUs (Intel Xeon).", "phonopy, phonon density of states from given force constants (24 atoms): 6 s on 4 vCPUs (Intel Xeon).", "phonopy, phonon dispersion from given force constants (24 atoms): 2 s on 4 vCPUs (Intel Xeon).", "Together these used 27 vCPU-hours."]}}